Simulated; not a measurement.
{"formula": "WMnRuGa", "space_group": "F-43m", "property": "optical response and colour of a metal", "method": {"name": "r²SCAN", "program": "dft", "known_error": "In our tests on 21 metals, its reflectance near 633 nm missed the measured one by 4 percentage points in the median, but by 19 to 28 in copper, TiN and AuAl₂, and in an earlier test by 38 in VN."}, "notes": ["The spectrum is that of independent particles, without local fields or spin–orbit coupling. The free electrons' damping isn't calculated, but taken as 0.1 eV. The transitions between bands are smeared by 0.1 eV, and their lifetimes, which would smooth peaks and dips, are left out.", "A reflectance is a flat surface's at normal incidence, and the colour is that of its mirror reflection in daylight. They and ε are means over polarisations. The film is free-standing and has that mean ε, and the sunlight is AM1.5G. The sphere is far smaller than the wavelength, and a value for a range is a mean over photon energy. The dip is the lowest clear local minimum from 390 to 750 nm, and its place is only rough.", "The lowest plasmon is taken as the first energy at which ε₁ rises through zero with an ε₂ under 2, or under 5 if that zero is sharp. The strongest peak of energy loss can lie far higher. Over 8 eV ε₁ often grazes zero, so the plasmon can be many eV wide, and another zero could have counted. Its energy hasn't been tested against measurement."], "values": {"unscreened_plasma_energy_of_free_electrons_eV": 2.4, "lowest_plasmon_eV": 22.94, "interband_onset_eV": null, "reflectance_percent": {"450 nm": 60, "550 nm": 65, "633 nm": 59, "650 nm": 59}, "permittivity_at_633_nm": {"ε1": 38, "ε2": 34}, "dip_in_reflectance": {"wavelength_nm": 460, "reflectance_percent": 59}, "interband_ε2": {"0.5 eV": 0.25, "0.75 eV": 0.53, "1 eV": 3.7, "1.25 eV": 11, "1.5 eV": 22, "2 eV": 36, "3 eV": 47, "5 eV": 12}, "colour_CIELAB": {"L*": 84, "a*": -4, "b*": 3, "C*": 5}, "sunlight_absorbed_by_an_opaque_piece_percent": 42, "daylight_through_a_10_nm_film_percent": 7, "absorption_of_a_small_sphere_in_water_um2_per_um3": {"400 to 700 nm": 4.9, "700 to 1350 nm": 0.96}, "mean_interband_ε2_from_800_to_2500_nm": 7.3}, "structure": {"cell": {"a": 5.985}, "sites": [["W", "4a", 0, 0, 0], ["Mn", "4c", 0.25, 0.25, 0.25], ["Ru", "4d", 0.75, 0.75, 0.75], ["Ga", "4b", 0.5, 0.5, 0.5]], "relaxed_in": "r²SCAN", "starting_structure": "a calculated one from the Open Quantum Materials Database"}, "ground_state": {"method": "r²SCAN", "program": "dft", "energy_above_hull_meV_per_atom": 166, "magnetic_order": "none"}, "notes_on_the_results": {"notes": ["The mean ε₁ first rises through zero at 0.41 eV, but with an ε₂ of 8.2 that is too damped to count as a plasmon. The lowest zero that is sharp, or has little loss, is the plasmon at 22.94 eV.", "Up to 8 eV, the mean ε₂ of the transitions between bands has local peaks of 55 at 2.2 eV, 49 at 3.1 eV and 12 at 6.3 eV. It is already over 1 at 0.3 eV, the lowest energy that is looked at, so no onset is given. But it falls under 1 higher up. Counting only energies below 5 eV, it stays there longest from 0.31 eV, and that stretch ends at 0.84 eV. A clear window, in which it stays under 1 just above the plasmon, is looked for only where the plasmon lies under 5 eV.", "The absorption of a small sphere of it in water has no strong, clear peak between 0.5 and 5 eV, but rises to 45 μm² per μm³ by 5 eV. The sphere's plasmon needs ε₁ near −3.5 and a small ε₂."]}, "run_times": {"this_property": ["r²SCAN single point with independent-particle optics (4 atoms, 10×10×10 k-mesh, 63 bands, k·p interpolation between the k-points): 35 s on 4 vCPUs (Intel Xeon)."]}}